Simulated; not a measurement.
{"formula": "Zr5Pb3Ge", "space_group": "P6_3/mcm", "property": "relaxed structure and formation energy", "method": {"name": "r²SCAN", "program": "our DFT code", "known_error": "On alloys and other crystals with few anions or none in our tests, it missed measured formation enthalpies by 0.05 eV per atom and volumes by 1.5% on average. Its competing phases and elements may have used any of our builds. Put on one zero, their energies agreed within 0.13 meV per atom in nine of ten, but about one magnetic run in fifty ended in another state."}, "notes": ["A learned potential took the relaxation's first steps, and DFT finished it. No distortion of lower symmetry was looked for, except any that an order of spins or orbitals brings, so the crystal may be unstable against one.", "The hull is built from a list of measured and predicted phases of these elements, in the same method. Most of those were relaxed by a learned potential and then loosely by DFT, which in a few left the potential's cell as it was.", "In our tests the cohesive energies of 22 transition metals missed by 0.4 eV per atom on average, and a compound carries its elements' errors in proportion.", "Without spin–orbit coupling, which lowers free atoms of Tl, Pb, Bi and Po, the cohesive energy is too high.", "The states at the Fermi level are averaged over about 0.1 eV.", "A label such as Zr1 counts that element's sites, in the structure's order.", "The formation energy is relative to ω-Zr (lower in r²SCAN than its usual form), fcc Pb and diamond Ge.", "Our list of phases has no other structure of this formula, so none was compared."], "structure": {"cell": {"a": 8.802, "c": 5.958}, "sites": [["Zr", "4d", "1/3", "2/3", 0], ["Zr", "6g", 0.2597, 0, 0.25], ["Pb", "6g", 0.6071, 0, 0.25], ["Ge", "2b", 0, 0, 0]], "relaxed_in": "r²SCAN", "before_relaxation": {"source": "a calculated one from the Open Quantum Materials Database", "space_group": "P6_3/mcm", "cell": {"a": 8.842, "c": 5.979}, "sites": [["Zr", "4d", "1/3", "2/3", 0], ["Zr", "6g", 0.2604, 0, 0.25], ["Pb", "6g", 0.6073, 0, 0.25], ["Ge", "2b", 0, 0, 0]]}}, "values": {"formation_energy_eV_per_atom": -0.574, "energy_above_hull_meV_per_atom": 0, "cohesive_energy_eV_per_atom": 5.11, "band_gap_eV": 0.0, "states_at_fermi_level_per_eV_per_atom": 0.56, "unenhanced_sommerfeld_coefficient_mJ_per_K2_per_mol_of_atoms": 1.31, "density_g_per_cm3": 9.56, "volume_Å3_per_atom": 22.21, "magnetic_order": "none", "formation_energy_with_spin_orbit_eV_per_atom": -0.584, "band_gap_with_spin_orbit_eV": 0.0, "states_at_fermi_level_with_spin_orbit_per_eV_per_atom": 0.57, "dimensions_of_bonding": 3, "is_polar": false, "nearest_neighbours_Å": {"Zr–Ge": 2.73, "Zr–Zr": 2.98, "Zr–Pb": 3.05}, "neighbours": {"Zr1": "8 Zr (2 at 2.98 and 6 at 3.63 Å) and 6 Pb at 3.09 Å", "Zr2": "2 Ge at 2.73 Å (66° apart), 5 Pb (2 at 3.05, 1 at 3.06 and 2 at 3.20 Å) and 8 Zr (4 at 3.63 and 4 at 3.75 Å)", "Pb": "9 Zr at 3.05 to 3.20 Å and 2 Pb at 3.53 Å", "Ge": "6 Zr at 2.73 Å and 2 Ge at 2.98 Å"}, "shortest_distances_of_other_pairs_Å": {"Pb–Ge": 3.77}, "lowest_mixture_of_other_formulas": [{"formula": "Zr5Pb4", "space_group": "P6_3/mcm", "share_of_atoms": 0.75, "formation_energy_eV_per_atom": -0.385, "structure_is_by_analogy": true}, {"formula": "Zr5Ge4", "space_group": "P4_12_12", "share_of_atoms": 0.25, "formation_energy_eV_per_atom": -0.921, "structure_is_from": "the Materials Project"}], "energy_above_that_mixture_meV_per_atom": -55}, "notes_on_the_results": {"notes": ["The values with spin–orbit coupling rest on a further run, with no atom moved. All the others leave it out. In our tests on six compounds, our DFT code and VASP differed by 0.01 eV per atom on average in the coupling's effect on the formation energy. The coupling's change in the states at the Fermi level is only rough, above all near a band's edge, since its tetrahedra aren't corrected for the bands' curvature.", "The relaxed crystal is itself among the listed phases, one built by analogy with a form of Zr₅Pb₃Si.", "No lower state came from starting with parallel or opposed spins."]}, "run_times": {"relaxation_and_ground_state": ["Our DFT code, r²SCAN single point, 7 runs (18 atoms): from 17 s (96 k-points, light settings) to 39 s (96 k-points, spin-polarised, light settings) on 4 vCPUs (AMD EPYC), summing to 3.4 min.", "Our DFT code, r²SCAN single point, 4 runs: from 9 s (18 atoms, 96 k-points, spin-polarised, light settings) to 51 s (36 atoms, 48 k-points, spin-polarised, light settings) on 16 vCPUs (AMD EPYC), summing to 96 s.", "Our DFT code, r²SCAN relaxation (18 atoms, 175 k-points, 4 steps): 14 s on 16 vCPUs (AMD EPYC).", "Our DFT code, r²SCAN single point with band energies (18 atoms, 175 k-points, bands at 78 k-points): 22 s on 16 vCPUs (AMD EPYC).", "Our DFT code, r²SCAN single point with density of states (18 atoms, 80 k-points, 640-point k-mesh for the density of states): 13 s on 16 vCPUs (AMD EPYC).", "Our DFT code, r²SCAN+SOC single point with density of states (18 atoms, 80 k-points, 640-point k-mesh for the density of states): 39 s on 16 vCPUs (AMD EPYC).", "Together these used 63 vCPU-minutes."]}}